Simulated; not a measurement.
{"formula": "MgCo5Ga4", "space_group": "P4/mmm", "property": "altermagnetism and spin splitting", "method": {"name": "r²SCAN", "program": "dft", "known_error": "Its classing of a given order agreed with a second analysis for all 137 antiferromagnets in our tests, so it is as sure as the calculated order and structure."}, "notes": ["The remaining notes are on the crystal's structure and ground state.", "r²SCAN puts the magnetic metals Cr, Fe and Co too low in energy beside many of their compounds, so one that has been made can seem unstable, most of all where that element is among its competing phases.", "r²SCAN can give a metal moments that are too large, or that the real one lacks, and can choose the wrong order."], "caution": "The crystal's structure or ground state is in some doubt; see the notes after the results.", "structure": {"cell": {"a": 2.91, "c": 14.324}, "sites": [["Mg", "1a", 0, 0, 0], ["Co", "1d", 0.5, 0.5, 0.5], ["Co", "2h", 0.5, 0.5, 0.1145], ["Co", "2h", 0.5, 0.5, 0.3058], ["Ga", "2g", 0, 0, 0.2043], ["Ga", "2g", 0, 0, 0.4018]], "relaxed_in": "r²SCAN", "starting_structure": "a calculated one from the Alexandria database"}, "values": {"is_altermagnet": false, "largest_spin_moment_within_a_sphere_μB": 1.05}, "ground_state": {"method": "r²SCAN", "program": "dft", "energy_above_hull_meV_per_atom": 60, "magnetic_order": "antiferromagnetic"}, "notes_on_the_results": {"notes": ["In the calculated order, spins are opposed in all of the Co2–Co3 pairs at 2.74 Å and in all of the Co1–Co3 pairs at 2.78 Å. An element's sites are numbered as they come in the structure. The real crystal's pattern can be another.", "It isn't an altermagnet, since a translation takes one spin's atoms to the other's, which makes the two spins' bands the same at every k-point. None of the orders that were searched is one.", "The remaining notes are on the crystal's structure and ground state.", "In its magnetic order, a distortion strains the crystal by up to 2.0%, which is averaged out in the structure that is given."]}}